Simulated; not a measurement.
{"formula": "BaSn5", "space_group": "P6/mmm", "property": "relaxed structure and ground state", "method": {"name": "revPBE", "program": "dft", "in_general": "The crystal is relaxed with density functional theory in a plane-wave PAW code, using revPBE, a GGA functional, with spin. DFT starts from a learned potential's guess (PET-MAD or PET-OMat) where that lies near the starting structure, and from the starting structure too where the guess goes far. A few collinear magnetic orders are tried wherever a moment survives, and the relaxation keeps the starting symmetry unless such an order lowers it. All this is at 0 K, for perfectly ordered crystals, without zero-point energy, spin–orbit coupling, a Hubbard U or long-range dispersion forces."}, "values": {"volume_Å3_per_atom": 31.68, "density_g_per_cm3": 6.39, "formation_energy_eV_per_atom": -0.281, "band_gap_eV": 0.0, "magnetic_order": "none"}, "structure": {"cell": {"a": 5.482, "c": 7.303}, "sites": [["Ba", "1a", 0, 0, 0], ["Sn", "1b", 0, 0, 0.5], ["Sn", "4h", "1/3", "2/3", 0.2942]], "relaxed_in": "revPBE", "starting_structure": "a calculated one from the Materials Project", "before_relaxation": {"space_group": "P6/mmm", "cell": {"a": 5.387, "c": 7.313}, "sites": [["Ba", "1a", 0, 0, 0], ["Sn", "1b", 0, 0, 0.5], ["Sn", "4h", "1/3", "2/3", 0.296]]}}, "notes_on_the_results": {"notes": ["Relaxed BaSn₅: space group P6/mmm, 6 atoms in the primitive cell, 31.68 Å³ per atom, 6.39 g/cm³", "Neighbours: Ba has 14 Sn (2 at 3.65 and 12 at 3.83 Å). Sn1 has 12 Sn at 3.50 Å and 2 Ba at 3.65 Å. Sn2 has 7 Sn (1 at 3.01, 3 at 3.16 and 3 at 3.50 Å) and 3 Ba at 3.83 Å.", "Formation energy: −0.281 eV per atom, from bcc Ba (space group Im-3m) and grey Sn (space group Fd-3m).", "Magnetism: no moments survive from a start with parallel spins.", "Band gap (revPBE): none, so it is a metal. The density of states at the Fermi level, averaged over about 0.1 eV, is 0.53 per eV per atom."]}, "run_times": {"this_calculation": ["revPBE single point, 4 runs (6 atoms): from 6 s (245 k-points, light settings) to 10 s (567 k-points) on 4 vCPUs (Intel Xeon), summing to 33 s.", "revPBE relaxation, 2 runs (6 atoms, 5 steps): 12 s (245 k-points) and 16 s (567 k-points) on 4 vCPUs (Intel Xeon).", "revPBE single point with band energies (6 atoms, 294 k-points, bands at 109 k-points): 19 s on 4 vCPUs (Intel Xeon).", "Together these used 5.3 vCPU-minutes."]}}